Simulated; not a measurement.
{"formula": "Ti3Ru4Zn", "space_group": "R-3m", "property": "relaxed structure and formation energy", "method": {"name": "r²SCAN", "program": "dft", "known_error": "On alloys and other crystals with few anions or none in our tests, it missed measured formation enthalpies by 0.05 eV per atom and volumes by 1.5% on average. Its competing phases and elements may have used any of our builds. Put on one zero, their energies agreed within 0.13 meV per atom in nine of ten, but about one magnetic run in fifty ended in another state."}, "notes": ["A learned potential took the relaxation's first steps, and DFT finished it. No distortion of lower symmetry was looked for, except any that an order of spins or orbitals brings, so the crystal may be unstable against one.", "The hull is built from a list of measured and predicted phases of these elements, in the same method. Most of those were relaxed by a learned potential and then loosely by DFT, which in a few left the potential's cell as it was.", "In our tests the cohesive energies of 22 transition metals missed by 0.4 eV per atom on average, and a compound carries its elements' errors in proportion.", "The states at the Fermi level are averaged over about 0.1 eV.", "A label such as Ti1 counts that element's sites, in the structure's order.", "The formation energy is relative to ω-Ti (lower in r²SCAN than its usual form), hcp Ru and hcp Zn.", "Our list of phases has no other structure of this formula, so none was compared."], "structure": {"cell": {"a": 4.319, "c": 20.926}, "sites": [["Ti", "3a", 0, 0, 0], ["Ti", "6c", 0, 0, 0.2447], ["Ru", "6c", 0, 0, 0.1216], ["Ru", "6c", 0, 0, 0.3742], ["Zn", "3b", 0, 0, 0.5]], "relaxed_in": "r²SCAN", "before_relaxation": {"source": "a guess, made by putting other elements into another crystal's structure, and relaxing or resizing it with learned potentials", "space_group": "R-3m", "cell": {"a": 4.312, "c": 21.105}, "sites": [["Ti", "3a", 0, 0, 0], ["Ti", "6c", 0, 0, 0.2453], ["Ru", "6c", 0, 0, 0.1229], ["Ru", "6c", 0, 0, 0.3737], ["Zn", "3b", 0, 0, 0.5]]}}, "values": {"formation_energy_eV_per_atom": -0.654, "energy_above_hull_meV_per_atom": 4, "cohesive_energy_eV_per_atom": 5.74, "band_gap_eV": 0.0, "states_at_fermi_level_per_eV_per_atom": 0.59, "unenhanced_sommerfeld_coefficient_mJ_per_K2_per_mol_of_atoms": 1.39, "density_g_per_cm3": 9.04, "volume_Å3_per_atom": 14.09, "magnetic_order": "none", "dimensions_of_bonding": 3, "is_polar": false, "nearest_neighbours_Å": {"Ti–Ru": 2.54, "Ru–Zn": 2.63}, "neighbours": {"Ti1": "8 Ru (2 at 2.54 and 6 at 2.64 Å) and 6 Ti at 3.11 Å", "Ti2": "8 Ru at 2.58 to 2.71 Å, 3 Zn at 2.98 Å and 3 Ti at 3.11 Å", "Ru1": "5 Ti (1 at 2.54, 1 at 2.58 and 3 at 2.59 Å), 3 Zn at 2.67 Å and 6 Ru (3 at 3.01 and 3 at 3.13 Å)", "Ru2": "1 Zn at 2.63 Å, 7 Ti (3 at 2.64, 3 at 2.69 and 1 at 2.71 Å) and 6 Ru (3 at 3.01 and 3 at 3.02 Å)", "Zn": "8 Ru (2 at 2.63 and 6 at 2.67 Å) and 6 Ti at 2.98 Å"}, "lowest_mixture_of_other_formulas": [{"formula": "TiRu", "space_group": "Pm-3m", "share_of_atoms": 0.75, "formation_energy_eV_per_atom": -0.839, "structure_is_from": "the Materials Project"}, {"formula": "RuZn3", "space_group": "I4/mmm", "share_of_atoms": 0.167, "formation_energy_eV_per_atom": -0.175, "structure_is_from": "the Materials Project"}, {"formula": "Ru", "share_of_atoms": 0.083}], "energy_above_that_mixture_meV_per_atom": 4}, "notes_on_the_results": {"notes": ["The relaxed crystal is itself among the listed phases, one built by analogy with a form of Ti₃Co₄Zn.", "No lower state came from starting with parallel spins."]}, "run_times": {"relaxation_and_ground_state": ["The learned potential PET-MAD, first guess at the structure, which DFT may not use (8 atoms): 10 s on 4 vCPUs (AMD EPYC).", "r²SCAN single point, 5 runs (8 atoms): from 4 s (256 k-points, light settings) to 13 s (864 k-points) on 4 vCPUs (AMD EPYC), summing to 43 s.", "r²SCAN relaxation (8 atoms, 392 k-points, 7 steps): 8 s on 16 vCPUs (AMD EPYC).", "r²SCAN single point with band energies (8 atoms, 500 k-points, bands at 213 k-points): 8 s on 16 vCPUs (AMD EPYC).", "Together these used 7.8 vCPU-minutes."]}}